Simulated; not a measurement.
{"formula": "K5CuSb2", "space_group": "R-3m", "property": "spin–orbit splittings at the band edges", "method": {"name": "r²SCAN with spin–orbit coupling", "program": "dft", "known_error": "In our tests on 11 semiconductors with no atom heavier than tellurium, r²SCAN's split-off energies were typically 5% under the measured ones (in Carrier and Wei, arXiv:cond-mat/0403409), while its gaps are usually too narrow, and its spin splittings have had only one test against measurement (Sakano et al., arXiv:1205.3005)."}, "notes": ["The bands, and so the gap, were made self-consistent with spin–orbit coupling, with no atom moved.", "The crystal has an inversion, which with time reversal keeps every level twofold, so no band's spins are split.", "Coordinates of k are in the reciprocal axes of the conventional cell.", "The remaining notes are on the crystal's structure and ground state.", "The gap in r²SCAN+rVV10 is typically 20 to 30% too narrow, by our tests.", "With spin–orbit coupling a gap in r²SCAN+rVV10 is usually too narrow, so it needn't be nearer the real one than the gap without."], "values": {"r²SCAN_gap_without_the_coupling_eV": 1.37, "r²SCAN_gap_with_the_coupling_eV": 1.23, "valence_top_at": "zone-boundary point k = (0, 0, 1.5)", "conduction_bottom_at": "Γ", "valence_spin_splitting_meV": 0, "valence_spin_splitting_coefficient_α_eV_Å": 0, "conduction_spin_splitting_meV": 0, "conduction_spin_splitting_coefficient_α_eV_Å": 0}, "structure": {"cell": {"a": 5.892, "c": 27.878}, "sites": [["K", "3a", 0, 0, 0], ["K", "6c", 0, 0, 0.1364], ["K", "6c", 0, 0, 0.2834], ["Cu", "3b", 0, 0, 0.5], ["Sb", "6c", 0, 0, 0.4114]], "relaxed_in": "r²SCAN+rVV10", "starting_structure": "a calculated one from the Materials Project"}, "ground_state": {"method": "r²SCAN+rVV10", "program": "dft", "energy_above_hull_meV_per_atom": 4, "magnetic_order": "none"}, "notes_on_the_results": {"notes": ["Without the coupling, neither edge is a threefold level that lies clear of the other bands, so no split-off energy is given.", "The remaining notes are on the crystal's structure and ground state.", "An estimate puts this formula's other structure higher. It rests on a stored DFT result in the DFT code's r²SCAN, shifted by a fit to the scale of the DFT code's r²SCAN+rVV10. Only the shift depends on a structure that a learned potential relaxed."]}, "run_times": {"this_property": ["r²SCAN single point, 2 runs (8 atoms): 8 s (32 k-points) and 15 s (196 k-points) on 4 vCPUs (AMD EPYC).", "r²SCAN single point with band energies, 2 runs (8 atoms, 32 k-points): 7 s (bands at 6 k-points) and 15 s (bands at 39 k-points) on 4 vCPUs (AMD EPYC).", "r²SCAN+SOC single point with band energies (8 atoms, 32 k-points, with a search for the band edges over many further k-points): 9 s on 16 vCPUs (AMD EPYC).", "Together these used 5.4 vCPU-minutes."]}}